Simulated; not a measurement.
{"series": "Se on P in GaP", "what_changes": "the dopant's concentration, and with it the shape of its ordered array", "about": "These values are gathered from the members' own records, and the series may have further members that aren't given here. A pair of members is compared in the methods that have both. The methods disagree on it if two put it in opposite orders, each by more than any stated margin, and it's otherwise too close to tell if one is within that margin. Signs are counted likewise. A percentage is null where the mean size is within the margin. Agreement between methods doesn't show that they're right.", "quantities": [{"quantity": "free electrons for each dopant, with holes negative", "methods_and_checks": ["Plane-wave PAW calculations in VASP 6.6.1 (our patched build) of ordered supercells with the undoped lattice, on r²SCAN's structures (with rVV10 in a layered host), with no spin–orbit coupling. Our own script unfolds their bands onto the host's."], "members": [{"member": "1.56% of the P sites (3.9×10²⁰ cm⁻³)", "r²SCAN": 1.0, "TASK": 1.0, "LAK": 1.0}, {"member": "3.12% of the P sites (7.7×10²⁰ cm⁻³)", "HSE06": 1.0, "r²SCAN": 1.0, "TASK": 1.0, "LAK": 1.0}, {"member": "6.25% of the P sites (1.5×10²¹ cm⁻³)", "HSE06": 1.0, "r²SCAN": 1.0, "TASK": 1.0, "LAK": 1.0}], "agreement": {"margin": 0.15, "all methods": {"on_each_member's_sign": {"agree": 3, "disagree": 0}, "on_each_pair's_order": {"agree": 0, "disagree": 0, "too_close_to_tell": 3}}, "TASK against r²SCAN": {"on_each_member's_sign": {"agree": 3, "disagree": 0}, "on_each_pair's_order": {"agree": 0, "disagree": 0, "too_close_to_tell": 3}, "mean_difference": 0.0, "mean_absolute_difference_as_percent_of_the_mean_size": 0.0, "mean_absolute_difference_in_changes_between_members_as_percent_of_their_mean_size": null}, "LAK against r²SCAN": {"on_each_member's_sign": {"agree": 3, "disagree": 0}, "on_each_pair's_order": {"agree": 0, "disagree": 0, "too_close_to_tell": 3}, "mean_difference": 0.0, "mean_absolute_difference_as_percent_of_the_mean_size": 0.0, "mean_absolute_difference_in_changes_between_members_as_percent_of_their_mean_size": null}, "HSE06 against r²SCAN": {"on_each_member's_sign": {"agree": 2, "disagree": 0}, "on_each_pair's_order": {"agree": 0, "disagree": 0, "too_close_to_tell": 1}, "mean_difference": 0.0, "mean_absolute_difference_as_percent_of_the_mean_size": 0.0, "mean_absolute_difference_in_changes_between_members_as_percent_of_their_mean_size": null}}}, {"quantity": "the change in the gap between the host's band edges, at the undoped lattice, in eV", "methods_and_checks": ["Plane-wave PAW calculations in VASP 6.6.1 (our patched build) of ordered supercells with the undoped lattice, on r²SCAN's structures (with rVV10 in a layered host), with no spin–orbit coupling. Our own script unfolds their bands onto the host's. None of these functionals has the carriers' dynamical screening, which narrows a real doped crystal's gap, and only the hybrid has part of their exchange. The gap's narrowing by carriers missed our check: for Si in β-Ga₂O₃ and Zn in GaAs, HSE06 gave only about 12% of that inferred from measurements, and the meta-GGAs about 5%. For 11 isovalent dopants in tetrahedral hosts and In₂O₃, HSE06's change of gap, with the lattice free, always had the measured sign, and a median error of 0.02 eV, or 18% (15 to 34% in the meta-GGAs). It missed our check on the differences between one host's dopants. The array's shape matters. For 147 dopants in two shapes of cell, scaled to one concentration, r²SCAN's change of gap differed by a median of 0.012 eV (28% of it), and for one in ten by over 0.04 eV, or more than its own size. The edges are the host's own, at Γ and at 0.86 of the way from Γ to X, and each is the mean of any states that the dopant splits, at one k-point of the cell. Its own states, a split-off one or another valley may lie further into the gap."], "members": [{"member": "1.56% of the P sites (3.9×10²⁰ cm⁻³)", "r²SCAN": -0.011, "TASK": -0.018, "LAK": -0.01}, {"member": "3.12% of the P sites (7.7×10²⁰ cm⁻³)", "HSE06": -0.038, "r²SCAN": -0.009, "TASK": -0.019, "LAK": -0.002}, {"member": "6.25% of the P sites (1.5×10²¹ cm⁻³)", "HSE06": -0.07, "r²SCAN": -0.012, "TASK": -0.032, "LAK": 0.001}], "agreement": {"margin": 0.01, "all methods": {"on_each_member's_sign": {"agree": 0, "disagree": 0, "too_close_to_tell": 3}, "on_each_pair's_order": {"agree": 0, "disagree": 1, "too_close_to_tell": 2}}, "TASK against r²SCAN": {"on_each_member's_sign": {"agree": 2, "disagree": 0, "too_close_to_tell": 1}, "on_each_pair's_order": {"agree": 0, "disagree": 0, "too_close_to_tell": 3}, "mean_difference": -0.0123, "mean_absolute_difference_as_percent_of_the_mean_size": 115.6, "mean_absolute_difference_in_changes_between_members_as_percent_of_their_mean_size": null}, "LAK against r²SCAN": {"on_each_member's_sign": {"agree": 0, "disagree": 0, "too_close_to_tell": 3}, "on_each_pair's_order": {"agree": 0, "disagree": 0, "too_close_to_tell": 3}, "mean_difference": 0.007, "mean_absolute_difference_as_percent_of_the_mean_size": 65.6, "mean_absolute_difference_in_changes_between_members_as_percent_of_their_mean_size": null}, "HSE06 against r²SCAN": {"on_each_member's_sign": {"agree": 1, "disagree": 0, "too_close_to_tell": 1}, "on_each_pair's_order": {"agree": 0, "disagree": 0, "too_close_to_tell": 1}, "mean_difference": -0.0435, "mean_absolute_difference_as_percent_of_the_mean_size": 414.3, "mean_absolute_difference_in_changes_between_members_as_percent_of_their_mean_size": null}}}, {"quantity": "the Fermi level's depth into the conduction band, in eV", "methods_and_checks": ["Plane-wave PAW calculations in VASP 6.6.1 (our patched build) of ordered supercells with the undoped lattice, on r²SCAN's structures (with rVV10 in a layered host), with no spin–orbit coupling. Our own script unfolds their bands onto the host's. The rise of the absorption edge, or of the Fermi level over the valence edge, missed our check: for 10 donors in oxides and GaN, HSE06's was always above the measured one, by a median of 0.24 eV, or 82%, and the meta-GGAs' by 0.23 to 0.29 eV. It had the right order in 39 of the 41 pairs of one lab's samples that differ by over 0.05 eV. Between two shapes of cell, for 120 donors and acceptors in r²SCAN, the dopant's effect on the Fermi level differed by a median of 0.006 eV (2% of its depth), and for one in ten by over 0.04 eV (9%). Its effect on the mass differed by under 4% of the mass for nine in ten."], "members": [{"member": "1.56% of the P sites (3.9×10²⁰ cm⁻³)", "r²SCAN": 0.135, "TASK": 0.142, "LAK": 0.132}, {"member": "3.12% of the P sites (7.7×10²⁰ cm⁻³)", "HSE06": 0.244, "r²SCAN": 0.224, "TASK": 0.236, "LAK": 0.219}, {"member": "6.25% of the P sites (1.5×10²¹ cm⁻³)", "HSE06": 0.387, "r²SCAN": 0.334, "TASK": 0.347, "LAK": 0.319}], "agreement": {"margin": 0.03, "all methods": {"on_each_member's_sign": {"agree": 3, "disagree": 0}, "on_each_pair's_order": {"agree": 3, "disagree": 0}}, "TASK against r²SCAN": {"on_each_member's_sign": {"agree": 3, "disagree": 0}, "on_each_pair's_order": {"agree": 3, "disagree": 0}, "mean_difference": 0.0107, "mean_absolute_difference_as_percent_of_the_mean_size": 4.6, "mean_absolute_difference_in_changes_between_members_as_percent_of_their_mean_size": 3.0}, "LAK against r²SCAN": {"on_each_member's_sign": {"agree": 3, "disagree": 0}, "on_each_pair's_order": {"agree": 3, "disagree": 0}, "mean_difference": -0.00767, "mean_absolute_difference_as_percent_of_the_mean_size": 3.3, "mean_absolute_difference_in_changes_between_members_as_percent_of_their_mean_size": 6.0}, "HSE06 against r²SCAN": {"on_each_member's_sign": {"agree": 2, "disagree": 0}, "on_each_pair's_order": {"agree": 1, "disagree": 0}, "mean_difference": 0.0365, "mean_absolute_difference_as_percent_of_the_mean_size": 13.1, "mean_absolute_difference_in_changes_between_members_as_percent_of_their_mean_size": 30.0}}}, {"quantity": "the electrons' optical mass, in free electron masses", "methods_and_checks": ["Plane-wave PAW calculations in VASP 6.6.1 (our patched build) of ordered supercells with the undoped lattice, on r²SCAN's structures (with rVV10 in a layered host), with no spin–orbit coupling. Our own script unfolds their bands onto the host's. The masses missed our check against measured plasma energies: for 10 pairs of host and dopant, HSE06's median error was 32%, and the meta-GGAs' 19 to 34%. In HSE06, Mo in In₂O₃ got no mass, and counts as a miss. P in Ge was within 1%, Sn in In₂O₃ about 10% too light, C in GaAs 45% too heavy, and Nb in SrTiO₃ 65% too light. Two labs' masses for Al in ZnO themselves differ by a factor of 1.8. Between two shapes of cell, for 120 donors and acceptors in r²SCAN, the dopant's effect on the Fermi level differed by a median of 0.006 eV (2% of its depth), and for one in ten by over 0.04 eV (9%). Its effect on the mass differed by under 4% of the mass for nine in ten."], "members": [{"member": "1.56% of the P sites (3.9×10²⁰ cm⁻³)", "r²SCAN": 0.39, "TASK": 0.353, "LAK": 0.396}, {"member": "3.12% of the P sites (7.7×10²⁰ cm⁻³)", "HSE06": 0.404, "r²SCAN": 0.414, "TASK": 0.399, "LAK": 0.441}, {"member": "6.25% of the P sites (1.5×10²¹ cm⁻³)", "HSE06": 0.403, "r²SCAN": 0.4, "TASK": 0.394, "LAK": 0.43}], "agreement": {"margin": 0.03, "all methods": {"on_each_member's_sign": {"agree": 3, "disagree": 0}, "on_each_pair's_order": {"agree": 0, "disagree": 0, "too_close_to_tell": 3}}, "TASK against r²SCAN": {"on_each_member's_sign": {"agree": 3, "disagree": 0}, "on_each_pair's_order": {"agree": 0, "disagree": 0, "too_close_to_tell": 3}, "mean_difference": -0.0193, "mean_absolute_difference_as_percent_of_the_mean_size": 4.8, "mean_absolute_difference_in_changes_between_members_as_percent_of_their_mean_size": null}, "LAK against r²SCAN": {"on_each_member's_sign": {"agree": 3, "disagree": 0}, "on_each_pair's_order": {"agree": 0, "disagree": 0, "too_close_to_tell": 3}, "mean_difference": 0.021, "mean_absolute_difference_as_percent_of_the_mean_size": 5.2, "mean_absolute_difference_in_changes_between_members_as_percent_of_their_mean_size": null}, "HSE06 against r²SCAN": {"on_each_member's_sign": {"agree": 2, "disagree": 0}, "on_each_pair's_order": {"agree": 0, "disagree": 0, "too_close_to_tell": 1}, "mean_difference": -0.0035, "mean_absolute_difference_as_percent_of_the_mean_size": 1.6, "mean_absolute_difference_in_changes_between_members_as_percent_of_their_mean_size": null}}}, {"quantity": "the electrons' optical mass over that of the undoped host's rigid bands with as many, less one, in %", "methods_and_checks": ["Plane-wave PAW calculations in VASP 6.6.1 (our patched build) of ordered supercells with the undoped lattice, on r²SCAN's structures (with rVV10 in a layered host), with no spin–orbit coupling. Our own script unfolds their bands onto the host's. Between two shapes of cell, for 120 donors and acceptors in r²SCAN, the dopant's effect on the Fermi level differed by a median of 0.006 eV (2% of its depth), and for one in ten by over 0.04 eV (9%). Its effect on the mass differed by under 4% of the mass for nine in ten."], "members": [{"member": "1.56% of the P sites (3.9×10²⁰ cm⁻³)", "r²SCAN": -1.0, "TASK": 0.0, "LAK": 0.0}, {"member": "3.12% of the P sites (7.7×10²⁰ cm⁻³)", "HSE06": -3.0, "r²SCAN": -1.0, "TASK": 0.0, "LAK": 0.0}, {"member": "6.25% of the P sites (1.5×10²¹ cm⁻³)", "HSE06": -1.0, "r²SCAN": 0.0, "TASK": -1.0, "LAK": 0.0}], "agreement": {"margin": 8.0, "all methods": {"on_each_member's_sign": {"agree": 0, "disagree": 0, "too_close_to_tell": 3}, "on_each_pair's_order": {"agree": 0, "disagree": 0, "too_close_to_tell": 3}}, "TASK against r²SCAN": {"on_each_member's_sign": {"agree": 0, "disagree": 0, "too_close_to_tell": 3}, "on_each_pair's_order": {"agree": 0, "disagree": 0, "too_close_to_tell": 3}, "mean_difference": 0.333, "mean_absolute_difference_as_percent_of_the_mean_size": null, "mean_absolute_difference_in_changes_between_members_as_percent_of_their_mean_size": null}, "LAK against r²SCAN": {"on_each_member's_sign": {"agree": 0, "disagree": 0, "too_close_to_tell": 3}, "on_each_pair's_order": {"agree": 0, "disagree": 0, "too_close_to_tell": 3}, "mean_difference": 0.667, "mean_absolute_difference_as_percent_of_the_mean_size": null, "mean_absolute_difference_in_changes_between_members_as_percent_of_their_mean_size": null}, "HSE06 against r²SCAN": {"on_each_member's_sign": {"agree": 0, "disagree": 0, "too_close_to_tell": 2}, "on_each_pair's_order": {"agree": 0, "disagree": 0, "too_close_to_tell": 1}, "mean_difference": -1.5, "mean_absolute_difference_as_percent_of_the_mean_size": null, "mean_absolute_difference_in_changes_between_members_as_percent_of_their_mean_size": null}}}, {"quantity": "the change in the gap once the lattice is free, in eV", "methods_and_checks": ["Plane-wave PAW calculations in VASP 6.6.1 (our patched build) of ordered supercells with the undoped lattice, on r²SCAN's structures (with rVV10 in a layered host), with no spin–orbit coupling. Our own script unfolds their bands onto the host's. None of these functionals has the carriers' dynamical screening, which narrows a real doped crystal's gap, and only the hybrid has part of their exchange. The gap's narrowing by carriers missed our check: for Si in β-Ga₂O₃ and Zn in GaAs, HSE06 gave only about 12% of that inferred from measurements, and the meta-GGAs about 5%. For 11 isovalent dopants in tetrahedral hosts and In₂O₃, HSE06's change of gap, with the lattice free, always had the measured sign, and a median error of 0.02 eV, or 18% (15 to 34% in the meta-GGAs). It missed our check on the differences between one host's dopants. The array's shape matters. For 147 dopants in two shapes of cell, scaled to one concentration, r²SCAN's change of gap differed by a median of 0.012 eV (28% of it), and for one in ten by over 0.04 eV, or more than its own size. The edges are the host's own, at Γ and at 0.86 of the way from Γ to X, and each is the mean of any states that the dopant splits, at one k-point of the cell. Its own states, a split-off one or another valley may lie further into the gap. To that is added the undoped host's change of gap, in r²SCAN, under the strain that would free the doped cell."], "members": [{"member": "3.12% of the P sites (7.7×10²⁰ cm⁻³)", "HSE06": -0.031, "r²SCAN": -0.002, "TASK": -0.012, "LAK": 0.005}, {"member": "6.25% of the P sites (1.5×10²¹ cm⁻³)", "HSE06": -0.055, "r²SCAN": 0.003, "TASK": -0.017, "LAK": 0.016}], "agreement": {"margin": 0.01, "all methods": {"on_each_member's_sign": {"agree": 0, "disagree": 1, "too_close_to_tell": 1}, "on_each_pair's_order": {"agree": 0, "disagree": 1}}, "r²SCAN against HSE06": {"on_each_member's_sign": {"agree": 0, "disagree": 0, "too_close_to_tell": 2}, "on_each_pair's_order": {"agree": 0, "disagree": 0, "too_close_to_tell": 1}, "mean_difference": 0.0435, "mean_absolute_difference_as_percent_of_the_mean_size": 101.2, "mean_absolute_difference_in_changes_between_members_as_percent_of_their_mean_size": 120.8}, "TASK against HSE06": {"on_each_member's_sign": {"agree": 2, "disagree": 0}, "on_each_pair's_order": {"agree": 0, "disagree": 0, "too_close_to_tell": 1}, "mean_difference": 0.0285, "mean_absolute_difference_as_percent_of_the_mean_size": 66.3, "mean_absolute_difference_in_changes_between_members_as_percent_of_their_mean_size": 79.2}, "LAK against HSE06": {"on_each_member's_sign": {"agree": 0, "disagree": 1, "too_close_to_tell": 1}, "on_each_pair's_order": {"agree": 0, "disagree": 1}, "mean_difference": 0.0535, "mean_absolute_difference_as_percent_of_the_mean_size": 124.4, "mean_absolute_difference_in_changes_between_members_as_percent_of_their_mean_size": 145.8}}}, {"quantity": "the lattice's mean linear strain over the dopants' density, in Å³", "methods_and_checks": ["r²SCAN in VASP 6.6.1 (our patched build): the stress of an ordered supercell, relaxed at the undoped lattice, over the host's stiffness. Against measured lattices, for 17 dopants in Si, Ge, diamond, GaAs, GaSb and two oxides, the median error in the strain over the dopants' density was 0.25 Å³, or 9%, with every sign right, which passed our check. In those oxides, Nb's in SrTiO₃ was 1% too large, and Sn's in In₂O₃ 37% too small. It has no layered host. "], "members": [{"member": "3.12% of the P sites (7.7×10²⁰ cm⁻³)", "r²SCAN": 1.8}, {"member": "6.25% of the P sites (1.5×10²¹ cm⁻³)", "r²SCAN": 1.97}]}]}